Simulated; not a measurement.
{"formula": "Sc3HfP4", "space_group": "Cmmm", "property": "plasma frequency and Fermi velocity", "method": {"name": "r²SCAN", "program": "The DFT code and BoltzTraP2 26.3.1", "known_error": "In our tests on 28 metals, its plasma frequencies missed the measured ones by 13% in the median and were mostly too high, most of all in the magnets Fe and FeSn, at 1.7 and 2.6 times the measured."}, "notes": ["BoltzTraP2 interpolated the bands from 602 irreducible k-points. The sums over the Fermi surface are at 300 K, without spin–orbit coupling. The plasma frequency is Drude's, unscreened. All electrons are taken to have one mean free path λ, which isn't calculated. Correlations that make electrons heavier are left out."], "values": {"plasma_frequency_eV": 4.37, "rms_fermi_velocity_1e5_m_per_s": 8.18, "resistivity_times_mean_free_path_1e-16_ohm_m2": 21.2, "lowest_plasma_frequency_eV": 4.33, "highest_plasma_frequency_eV": 4.44, "resistivity_times_mean_free_path_along_best_axis_1e-16_ohm_m2": 20.7, "resistivity_times_mean_free_path_along_worst_axis_1e-16_ohm_m2": 21.7}, "structure": {"cell": {"a": 7.486, "b": 10.569, "c": 3.736}, "sites": [["Sc", "2a", 0, 0, 0], ["Sc", "4f", 0.25, 0.25, 0.5], ["Hf", "2b", 0.5, 0, 0], ["P", "4h", 0.2524, 0, 0.5], ["P", "4i", 0, 0.2514, 0]], "relaxed_in": "r²SCAN", "starting_structure": "a calculated one from the Alexandria database"}, "ground_state": {"method": "r²SCAN", "program": "dft", "energy_above_hull_meV_per_atom": 0, "magnetic_order": "none"}, "notes_on_the_results": {"notes": ["The plasma frequency is 4.44 eV along c, 4.34 along a and 4.33 along b, with a root mean square of 4.37. On their own k-mesh, these sums have 0.20 states per eV and atom at the Fermi level.", "The resistivity times λ is 20.7 × 10⁻¹⁶ Ω m² along c, 21.2 along a and 21.7 along b, with a harmonic mean of 21.2."]}, "run_times": {"this_property": ["r²SCAN single point with band energies (8 atoms, 324 k-points, bands at 100 k-points): 14 s on 4 vCPUs (AMD EPYC).", "r²SCAN single point with band energies, 4 runs (8 atoms, 324 k-points): from 10 s (bands at 235 k-points) to 16 s (bands at 602 k-points) on 16 vCPUs (AMD EPYC), summing to 49 s.", "BoltzTraP2, band interpolation and Boltzmann transport, 3 runs (8 atoms, 6 bands): from 7 s (235 irreducible k-points) to 9 s (602 irreducible k-points) on 4 vCPUs (AMD EPYC), summing to 24 s.", "Together these used 16 vCPU-minutes."]}}